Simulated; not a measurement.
{"formula": "MgMn2(PO4)2F2", "space_group": "P-1", "property": "Bader charges", "method": {"name": "r²SCAN+U (U = 1.7 eV on Mn), with Bader's analysis of the density", "program": "our DFT code", "known_error": "In our tests on over 100 crystals, our DFT code's and VASP's mean charges of an element differed by 0.01 e in the median, and by about 0.3 e at most, in perchlorates, where our DFT code's match a calculation with all the electrons."}, "notes": ["Sites are numbered by element in the order of the structure's list, and are given only where an element's atoms differ by 0.05 e or more.", "A Bader charge is not an oxidation state: in a salt it's usually smaller, and in an alloy it also counts how the atoms share the space.", "Our own script averages the atoms' charges, and gives any maximum of the density on a bond between two like atoms of a non-metal or metalloid to those atoms.", "The remaining notes are on the crystal's structure and ground state.", "In our tests on oxides, the gap in r²SCAN with a U missed measured ones by 0.5 eV on average, and was about as often too wide as too narrow.", "r²SCAN+U can choose the wrong magnetic order, or give one to a crystal that really has none."], "caution": "The crystal's structure or ground state is in some doubt; see the notes after the results.", "values": {"mean_charges_e": {"Mg": 1.78, "Mn": 1.97, "P": 3.89, "O": -1.48, "F": -0.83}, "charges_of_unlike_sites_e": {"Mn1": 1.93, "Mn2": 2.02, "O1": -1.49, "O2": -1.51, "O3": -1.45, "O4": -1.48}, "mean_basin_volumes_Å3": {"Mg": 4.5, "Mn": 7.9, "P": 2.8, "O": 15.2, "F": 13.9}}, "structure": {"cell": {"a": 5.084, "b": 5.345, "c": 7.204, "alpha": 109.44, "beta": 106.89, "gamma": 91.3}, "sites": [["Mg", "1a", 0, 0, 0], ["Mn", "1c", 0, 0.5, 0], ["Mn", "1f", 0.5, 0, 0.5], ["P", "2i", 0.3951, 0.5924, 0.745], ["O", "2i", 0.1919, 0.6776, 0.8738], ["O", "2i", 0.3037, 0.317, 0.0982], ["O", "2i", 0.341, 0.2888, 0.6483], ["O", "2i", 0.3483, 0.7459, 0.5985], ["F", "2i", 0.134, 0.8858, 0.2357]], "relaxed_in": "r²SCAN+U (U = 1.7 eV on Mn)", "starting_structure": "a calculated one from the Materials Project"}, "ground_state": {"method": "r²SCAN+U", "program": "our DFT code", "energy_above_hull_meV_per_atom": 55, "magnetic_order": "antiferromagnetic"}, "notes_on_the_results": {"notes": ["The remaining notes are on the crystal's structure and ground state.", "Learned potentials relaxed some other structures of this formula and put them higher, and DFT didn't calculate them, so one may still be lower."]}, "run_times": {"this_property": ["Our DFT code, r²SCAN+U single point with Bader charges (30 atoms, 120 k-points, spin-polarised): 91 s on 16 vCPUs (AMD EPYC)."]}}